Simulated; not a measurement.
{"material": "Cmcm ZrTe₅(010) on Fm-3m Ag(111)", "family": "joints between two conductors", "design": {"substrate": "Ag", "film": "ZrTe5", "fit": 1}, "method": "One abrupt interface between two stoichiometric slabs in vacuum, at 0 K, with the film strained to the substrate. Indices are on the axes of each space group's standard setting. Each crystal was relaxed beforehand in r²SCAN+rVV10 in VASP. The learned potential PET-MAD ranked its faces and endings, and with D3 chose the arrangement, and but for magnetic metals and some other magnets set the film's thinning and inner displacements and each slab's far face, which DFT holds as they are. r²SCAN+rVV10 in our DFT code (PAW, 480 eV, dipole correction) relaxed up to 6 Å on each side of the interface, and the same atoms of each slab alone, for up to three pairs of endings. The values are those of the pair with the highest work of separation less the cost of its two cuts, which is the potential's less what the bare slabs gain in DFT.", "check_against_measurements": {"summary": "The works were compared with published values for 30 pairs. The 6 pairs of solid elements, whose values rest on estimated surface energies, were 0.27 J/m² off (root mean square), but the 24 of a metal on a carbide, nitride or boride, mostly measured as liquid drops and then raised by 28% (the median by which the solid metals' calculated surface energies exceed their liquids' measured surface tensions), were 1.3 J/m² too high on average, and their differences hardly beat predicting none (1.15 against 1.26 J/m²). The work functions of 41 faces, nearly all of elements, were 0.31 eV off, and 0.11 eV too low on average. Works between other compounds, and the distance, are unchecked. About a fifth of the library was added after this comparison: most of its magnets, ordered alloys and semimetals, every crystal of over 24 atoms, and those with Pr, Nd or a noble gas.", "properties": {"work of separation": {"bar": "missed, with an error in a change of 1.18 J/m², against a bar of 0.45 and 1.44 for predicting no change", "least_change_taken_as_resolved": "1.45 J/m²"}, "contact potential": {"bar": "missed, with an error in a change of 0.41 eV, against a bar of 0.30 and 0.82 for predicting no change", "least_change_taken_as_resolved": "0.45 eV"}}}, "warnings": ["Nothing tests how far the two crystals would react in time, or whether this interface could be grown. Other faces, endings or oxygen contents can give very different values."], "caution": "Some of these results are doubtful; see the notes after them.", "substrate": {"formula": "Ag", "space_group": "Fm-3m", "lattice_lengths_A": [4.083, 4.083, 4.083], "face": "(111)", "cells_in_the_ending": 1, "outer_planes_before_relaxing": "Ag, Ag at 2.4 Å", "bare_work_function_eV": 4.5}, "film": {"formula": "ZrTe5", "space_group": "Cmcm", "lattice_lengths_A": [4.016, 14.85, 13.684], "face": "(010)", "cells_in_the_ending": 1, "outer_planes_before_relaxing": "Te₂, ZrTe at 1.6 Å, Te₂ at 2.1 Å", "on_the_relaxed_bare_face": "each element's outermost atom lies at a depth of 0.0 Å for Te and 1.7 Å for Zr", "note": "The lattice lengths are the unstrained crystal's, and the bare levels the strained film's.", "bare_work_function_eV": 4.36}, "fit": "2 cells of ZrTe₅(010) on 14 of Ag(111), with [100] along [2-31], in 101.0 Å² and 118 atoms; the film is strained by −3.3% and −4.9% in the plane and +2.2% along its normal", "values": {"work_of_separation_J_per_m2": 0.61, "shortest_distance_across_A": 2.74, "contact_potential_eV": -0.14}, "standard_errors": {}, "definitions": {"work_of_separation_J_per_m2": "The energy to part the interface into two relaxed slabs, with the film still strained.", "shortest_distance_across_A": "The shortest distance between an atom of the substrate and one of the film.", "contact_potential_eV": "The film's work function less the substrate's, on the bare faces that join."}, "search": ["the learned potential PET-MAD, with D3's dispersion, relaxed 32 placings, and has a work of separation of 0.71 J/m² for this one", "ZrTe₅ ends, before relaxing and in one cell of its face, in Te₂, ZrTe at 1.6 Å, Te₂ at 2.1 Å"], "other_endings": [], "bonding": "shortest distance across 2.74 Å (Te–Ag, the film's atom first); contacts within 1.17 times their covalent radii and 0.7 Å of both atoms' shortest: Te–Ag 10.9 per nm² at 2.74–3.23 Å", "structure": {"cell_A": [[-1.443, 7.5, 0.0], [-12.991, -2.5, 0.0], [0.0, 0.0, 38.4]], "symbols": "Ag Ag Ag Ag Ag Ag Ag Ag Ag Ag Ag Ag Ag Ag Ag Ag Ag Ag Ag Ag Ag Ag Ag Ag Ag Ag Ag Ag Ag Ag Ag Ag Ag Ag Ag Ag Ag Ag Ag Ag Ag Ag Ag Ag Ag Ag Ag Ag Ag Ag Ag Ag Ag Ag Ag Ag Ag Ag Ag Ag Ag Ag Ag Ag Ag Ag Ag Ag Ag Ag Te Te Te Zr Te Te Te Te Zr Te Te Te Te Te Te Zr Te Te Te Te Zr Te Te Te Te Te Te Zr Te Te Te Te Zr Te Te Te Te Te Te Zr Te Te Te Te Zr Te Te Te", "substrate_atoms": 70, "positions_from_the_learned_potential_A": [[-11.55, 1.67, 7.0], [-11.55, -0.0, 9.36], [-10.1, 0.83, 11.71], [-11.52, 1.68, 14.02], [-11.49, -0.0, 16.33], [-12.99, 4.17, 7.0], [-12.99, 2.5, 9.36], [-11.55, 3.33, 11.71], [-12.97, 4.18, 14.02], [-12.99, 2.52, 16.28], [-8.66, 1.67, 7.0], [-8.66, -0.0, 9.36], [-7.22, 0.83, 11.71], [-8.64, 1.65, 14.12], [-8.62, 0.01, 16.56], [-10.1, 4.17, 7.0], [-10.1, 2.5, 9.36], [-8.66, 3.33, 11.71], [-10.08, 4.15, 14.1], [-10.07, 2.5, 16.49], [-10.1, -0.83, 7.0], [-11.55, 5.0, 9.36], [-8.66, -1.67, 11.71], [-10.06, -0.83, 14.05], [-11.47, 5.02, 16.38], [-5.77, 1.67, 7.0], [-5.77, -0.0, 9.36], [-4.33, 0.83, 11.71], [-5.79, 1.65, 14.11], [-5.79, 0.0, 16.55], [-7.22, 4.17, 7.0], [-7.22, 2.5, 9.36], [-5.77, 3.33, 11.71], [-7.23, 4.15, 14.1], [-7.22, 2.51, 16.53], [-7.22, -0.83, 7.0], [-8.66, 5.0, 9.36], [-7.22, 5.83, 11.71], [-7.22, -0.86, 14.13], [-8.65, 4.99, 16.57], [-2.89, 1.67, 7.0], [-2.89, -0.0, 9.36], [-1.44, 0.83, 11.71], [-2.92, 1.68, 14.01], [-2.98, 0.01, 16.28], [-4.33, 4.17, 7.0], [-4.33, 2.5, 9.36], [-2.89, 3.33, 11.71], [-4.37, 4.16, 14.06], [-4.39, 2.51, 16.46], [-5.77, 6.67, 7.0], [-5.77, 5.0, 9.36], [-4.33, 5.83, 11.71], [-5.82, 6.64, 14.05], [-5.81, 5.0, 16.49], [-12.99, -0.83, 7.0], [-14.43, 5.0, 9.36], [-11.55, -1.67, 11.71], [-12.97, -0.83, 14.0], [-12.98, -2.49, 16.29], [-1.44, 4.17, 7.0], [-1.44, 2.5, 9.36], [-12.99, 0.83, 11.71], [-1.45, 4.19, 13.99], [-1.4, 2.49, 16.23], [-2.89, 6.67, 7.0], [-2.89, 5.0, 9.36], [-1.44, 5.83, 11.71], [-2.9, 6.68, 14.01], [-2.92, 5.02, 16.31], [-6.71, 6.39, 31.4], [-9.45, 5.86, 31.4], [-0.48, 1.75, 30.08], [-7.72, 4.25, 29.67], [-12.16, 5.34, 29.34], [-3.98, 6.91, 29.35], [-9.38, 0.04, 28.04], [-4.6, 0.96, 28.05], [-1.58, 7.37, 27.76], [-8.06, 6.13, 27.35], [-1.86, 1.48, 26.03], [-12.13, -0.49, 26.03], [-6.36, 4.51, 23.89], [-9.08, 3.98, 23.89], [-1.93, 7.31, 22.53], [-8.12, 6.11, 22.15], [-12.04, 3.41, 22.17], [-3.81, 5.0, 21.66], [-10.67, 5.62, 20.89], [-5.89, 6.54, 20.31], [-0.55, 1.79, 20.27], [-8.13, 4.17, 19.78], [-3.05, 7.11, 18.66], [-12.96, 5.18, 18.8], [-5.99, 2.64, 31.4], [-8.72, 2.11, 31.4], [-1.2, 5.5, 30.08], [-7.0, 0.5, 29.67], [-11.44, 1.59, 29.34], [-3.26, 3.16, 29.35], [-10.1, 3.79, 28.04], [-5.33, 4.71, 28.05], [-0.86, 3.62, 27.76], [-7.34, 2.38, 27.35], [-2.58, 5.23, 26.03], [-12.85, 3.26, 26.03], [-5.64, 0.76, 23.89], [-8.36, 0.23, 23.89], [-1.23, 3.56, 22.58], [-7.4, 2.36, 22.18], [-11.32, -0.33, 22.17], [-3.09, 1.26, 21.66], [-9.92, 1.88, 20.92], [-5.2, 2.78, 20.34], [-1.26, 5.45, 20.27], [-7.41, 0.42, 19.77], [-2.44, 3.33, 18.65], [-12.16, 1.46, 18.76]], "relaxed_positions_A": [[-11.55, 1.67, 7.0], [-11.55, -0.0, 9.36], [-10.1, 0.83, 11.71], [-11.53, 1.67, 14.03], [-11.47, -0.01, 16.34], [-12.99, 4.17, 7.0], [-12.99, 2.5, 9.36], [-11.55, 3.33, 11.71], [-12.98, 4.17, 14.04], [-13.0, 2.52, 16.32], [-8.66, 1.67, 7.0], [-8.66, -0.0, 9.36], [-7.22, 0.83, 11.71], [-8.65, 1.64, 14.09], [-8.61, -0.01, 16.49], [-10.1, 4.17, 7.0], [-10.1, 2.5, 9.36], [-8.66, 3.33, 11.71], [-10.09, 4.14, 14.08], [-10.06, 2.49, 16.47], [-10.1, -0.83, 7.0], [-11.55, 5.0, 9.36], [-8.66, -1.67, 11.71], [-10.08, -0.83, 14.05], [-11.46, 5.0, 16.36], [-5.77, 1.67, 7.0], [-5.77, -0.0, 9.36], [-4.33, 0.83, 11.71], [-5.78, 1.65, 14.09], [-5.79, -0.01, 16.49], [-7.22, 4.17, 7.0], [-7.22, 2.5, 9.36], [-5.77, 3.33, 11.71], [-7.23, 4.14, 14.08], [-7.22, 2.49, 16.5], [-7.22, -0.83, 7.0], [-8.66, 5.0, 9.36], [-7.22, 5.83, 11.71], [-7.22, -0.86, 14.09], [-8.65, 4.98, 16.52], [-2.89, 1.67, 7.0], [-2.89, -0.0, 9.36], [-1.44, 0.83, 11.71], [-2.9, 1.68, 14.02], [-3.0, 0.02, 16.27], [-4.33, 4.17, 7.0], [-4.33, 2.5, 9.36], [-2.89, 3.33, 11.71], [-4.36, 4.17, 14.05], [-4.39, 2.5, 16.43], [-5.77, 6.67, 7.0], [-5.77, 5.0, 9.36], [-4.33, 5.83, 11.71], [-5.82, 6.65, 14.04], [-5.83, 4.99, 16.43], [-12.99, -0.83, 7.0], [-14.43, 5.0, 9.36], [-11.55, -1.67, 11.71], [-12.97, -0.83, 14.02], [-12.98, -2.5, 16.34], [-1.44, 4.17, 7.0], [-1.44, 2.5, 9.36], [-12.99, 0.83, 11.71], [-1.45, 4.19, 14.02], [-1.38, 2.48, 16.28], [-2.89, 6.67, 7.0], [-2.89, 5.0, 9.36], [-1.44, 5.83, 11.71], [-2.89, 6.67, 14.03], [-2.94, 5.01, 16.33], [-6.71, 6.4, 31.56], [-9.44, 5.87, 31.56], [-0.47, 1.75, 30.24], [-7.71, 4.26, 29.83], [-12.16, 5.34, 29.5], [-3.98, 6.92, 29.5], [-9.37, 0.04, 28.19], [-4.6, 0.97, 28.21], [-1.57, 7.37, 27.92], [-8.05, 6.13, 27.51], [-1.85, 1.49, 26.18], [-12.12, -0.49, 26.18], [-6.35, 4.51, 24.04], [-9.07, 3.98, 24.05], [-1.89, 7.31, 22.5], [-8.11, 6.12, 22.33], [-12.02, 3.41, 22.2], [-3.8, 5.0, 21.7], [-10.62, 5.63, 21.01], [-5.9, 6.53, 20.46], [-0.54, 1.78, 20.19], [-8.09, 4.17, 19.93], [-3.15, 7.09, 18.65], [-12.89, 5.16, 18.78], [-5.98, 2.65, 31.56], [-8.72, 2.12, 31.56], [-1.19, 5.5, 30.24], [-6.99, 0.51, 29.83], [-11.44, 1.59, 29.5], [-3.26, 3.17, 29.5], [-10.1, 3.79, 28.19], [-5.32, 4.72, 28.21], [-0.85, 3.62, 27.92], [-7.33, 2.38, 27.51], [-2.58, 5.24, 26.18], [-12.84, 3.26, 26.18], [-5.63, 0.76, 24.04], [-8.35, 0.23, 24.05], [-1.18, 3.56, 22.53], [-7.4, 2.36, 22.35], [-11.3, -0.34, 22.21], [-3.07, 1.25, 21.7], [-9.89, 1.89, 21.05], [-5.21, 2.78, 20.51], [-1.25, 5.45, 20.19], [-7.37, 0.42, 19.93], [-2.55, 3.31, 18.63], [-12.09, 1.44, 18.74]], "largest_force_eV_per_A": 0.044}, "notes_on_the_results": {"warnings": ["ZrTe₅ has few states at its Fermi level, which its faces, strain or doping can therefore move, and it's calculated without spin–orbit coupling."]}, "run_times": ["structure search with the learned potential PET-MAD and D3 (118 atoms): 125 s on 16 vCPUs (Intel Xeon).", "r²SCAN+rVV10 relaxation of a slab in our DFT code, 3 runs (48 to 118 atoms): 40 to 325 s each on 16 vCPUs (AMD EPYC, Intel Xeon).", "r²SCAN+rVV10 single point of a slab in our DFT code (118 atoms): 398 s on 60 vCPUs (AMD EPYC).", "r²SCAN+rVV10 single point of a slab in our DFT code, 2 runs (48 to 70 atoms): 209 to 366 s each on 16 vCPUs (AMD EPYC)."]}